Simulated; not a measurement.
{"formula": "Al17O21N3", "space_group": "P1", "property": "orbital make-up of the electronic states", "method": {"name": "r²SCAN, with Löwdin's projections of the states", "program": "our DFT code", "known_error": "In our tests on 61 crystals, our DFT code and VASP agreed within 0.05 eV on a centre and 1 point on a share nine times in ten, but another choice of orbitals often changes a share by 10 to 60% of itself, and typically moves a centre by 0.1 eV, or by 0.3 for an early metal's d and 0.7 for a metal's p."}, "notes": ["Our DFT code projects the states on free atoms' orbitals, made orthogonal by Löwdin's method, and our own script averages over energy, so counts and shares are approximate.", "A shell's centre is the mean energy of the middle 80% of its filled states, over all its element's atoms, and its marks are the means around their 10% and 90% points. Its count includes its share of the bonds, so a formally empty shell has one too.", "What a shell has below the lowest energy that is counted, as in the 2s bands of N, O and F, is left out, so its count can be short.", "Energies are from the valence-band top, and states are counted down to −12 eV. A shell may have gaps between its marks, so its centre is a mean and needn't be a level. Weight in a distant band can pull a mark far out, and the centre too.", "The shares of the highest filled and the lowest empty state are means over any states that are degenerate with them. Those within 0.3 eV can differ, since a flatter band nearby can outweigh that state.", "The remaining notes are on the crystal's structure and ground state.", "The gap in r²SCAN is typically 20 to 30% too narrow, by our tests."], "caution": "Some of these results are doubtful; see the notes after them.", "values": {"filled_shells": {"Al 3p": {"electrons_per_atom": 0.7, "centre_eV": -4.55, "lower_mark_eV": -6.7, "upper_mark_eV": -1.6}, "O 2p": {"electrons_per_atom": 5.2, "centre_eV": -3.88, "lower_mark_eV": -6.6, "upper_mark_eV": -1.6}, "N 2p": {"electrons_per_atom": 4.7, "centre_eV": -1.27, "lower_mark_eV": -5.0, "upper_mark_eV": -0.2}}, "shares_within_0.3_eV_of_the_valence_band_top_percent": {"N 2p": 57, "O 2p": 35, "Al 3p": 5, "the rest": 4}, "shares_within_0.3_eV_of_the_conduction_band_bottom_percent": {"Al 3p": 9, "O 2p": 3, "the rest": 88}, "shares_of_the_highest_filled_state_percent": {"N 2p": 61, "O 2p": 32, "Al 3p": 4, "the rest": 3}, "shares_of_the_lowest_empty_state_percent": {"Al 3p": 5, "O 2p": 1, "the rest": 95}}, "structure": {"cell": {"a": 5.656, "b": 7.923, "c": 9.643, "alpha": 66.24, "beta": 73, "gamma": 89.6}, "sites": [["Al", "1a", 0, 0, 0], ["Al", "1a", 0.0035, 0.9971, 0.5058], ["Al", "1a", 0.0824, 0.7012, 0.8335], ["Al", "1a", 0.1705, 0.1707, 0.6706], ["Al", "1a", 0.1809, 0.6571, 0.1637], ["Al", "1a", 0.2632, 0.6252, 0.5082], ["Al", "1a", 0.3358, 0.3366, 0.8489], ["Al", "1a", 0.3517, 0.3309, 0.3306], ["Al", "1a", 0.419, 0.0327, 0.1677], ["Al", "1a", 0.5026, 0.9963, 0.5072], ["Al", "1a", 0.5951, 0.9652, 0.8413], ["Al", "1a", 0.6521, 0.6619, 0.6833], ["Al", "1a", 0.6692, 0.6589, 0.1627], ["Al", "1a", 0.744, 0.3687, 0.505], ["Al", "1a", 0.8243, 0.3295, 0.8465], ["Al", "1a", 0.8287, 0.8228, 0.3447], ["Al", "1a", 0.9233, 0.294, 0.1779], ["O", "1a", 0.0096, 0.2475, 0.0021], ["O", "1a", 0.0145, 0.2391, 0.5029], ["O", "1a", 0.1456, 0.904, 0.1723], ["O", "1a", 0.1682, 0.4164, 0.1891], ["O", "1a", 0.1678, 0.4046, 0.6833], ["O", "1a", 0.1694, 0.9242, 0.6612], ["O", "1a", 0.3206, 0.089, 0.843], ["O", "1a", 0.3272, 0.0814, 0.3427], ["O", "1a", 0.338, 0.5754, 0.8327], ["O", "1a", 0.3429, 0.5828, 0.3256], ["O", "1a", 0.4944, 0.7577, 0.0202], ["O", "1a", 0.504, 0.2407, 0.9958], ["O", "1a", 0.6619, 0.4175, 0.6837], ["O", "1a", 0.6679, 0.4205, 0.1813], ["O", "1a", 0.6804, 0.9111, 0.6662], ["O", "1a", 0.6897, 0.9046, 0.1726], ["O", "1a", 0.8415, 0.0676, 0.3468], ["O", "1a", 0.8399, 0.5764, 0.8219], ["O", "1a", 0.8477, 0.5951, 0.326], ["O", "1a", 0.9982, 0.7589, 0.5003], ["O", "1a", 1.0001, 0.7455, 0.0138], ["N", "1a", 0.4823, 0.2355, 0.5063], ["N", "1a", 0.5239, 0.7585, 0.506], ["N", "1a", 0.8615, 0.0944, 0.8359]], "relaxed_in": "r²SCAN", "starting_structure": "a calculated one from the Materials Project"}, "ground_state": {"method": "r²SCAN", "program": "our DFT code", "energy_above_hull_meV_per_atom": 52, "magnetic_order": "none"}, "notes_on_the_results": {"notes": ["The rest of the states lies in shells that aren't named, such as most elements' outer s, or in no orbital, as between the atoms. At the conduction-band bottom it is so large that the named shells are a poor description."]}, "run_times": {"this_property": ["Our DFT code, r²SCAN single point with density of states (41 atoms, 60 k-points, 616-point k-mesh for the density of states): 3.3 min on 16 vCPUs (AMD EPYC)."]}}